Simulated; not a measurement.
{"material": "amorphous SrTiO₃", "defect": "Ga in place of Ti", "method": "These results are calculated by density functional theory, in the hybrid HSE06 unless a key names another functional. The film is modelled by 6 periodic cells, with no surface, which were chosen from 8 for a low energy and a wide gap. First the learned potential PET-MAD-S 1.6 quenched them from the melt at about 60 K/ps, with springs to keep hot anions from pairing. r²SCAN then aged each by keeping whichever of over 100 local disturbances lowered it, and r²SCAN+rVV10 relaxed it to zero stress. Plain r²SCAN then relaxed its atoms once more. Each site is a random Ti atom of a cell. The film only relaxes about the defect, and isn't melted or annealed with it, so an impurity that was there during growth may be bonded otherwise. Our plane-wave PAW DFT code relaxed each charge at fixed volume and spin, first in r²SCAN (500 eV) from distorted starts and from the neighbouring charges' structures, and then in HSE06 (450 eV) from the best of those, at Γ. Spin–orbit coupling and zero-point motion are left out. Charged cells have Kumagai and Oba's correction, and vertical levels that of Gake et al., both in our own code, with the film's dielectric constants from perturbation theory in r²SCAN, at Γ in one to three of its cells.", "known_error": "In our tests, mostly on vacancies, H and main-group guests in oxides and nitrides, a site's thermodynamic level in HSE06 moved by 0.05 eV in VASP at the same structures (root mean square), by 0.2 in a cell four times as large, and by 0.2 with 60% more starts, which moved a mean of six sites by 0.1. Most hardly moved, and a few by 1 eV or more. Those starts moved HSE06's vertical levels by 0.4 eV, and formation energies in both HSE06 and r²SCAN by 0.2, apart from two sites in Si₃N₄. Where we compared them, HSE06's gaps of such cells lay from about 1.5 eV under measured ones (SiO₂ and AlN) to about 1 over (Nb₂O₅), so whether a level near an edge is in a real film's gap isn't settled.", "check_against_measurements": "In HSE06, eleven vertical levels in amorphous oxides were 0.9 eV from measured absorption, photoemission and detrapping energies (root mean square), which misses our bar of 0.6, though an absorption also has the attraction that these leave out. The error in a change was 1.2 eV, against 2.1 for predicting none. HSE06's thermodynamic levels in two silicate glasses failed against redox potentials in melts: under 80% of pairs were in order, and changes were worse than predicting none. A melt compensates each charge and these cells don't, and the errors follow the defect's charge, by about 1 eV for each unit.", "definitions": "A level is the Fermi level at which two relaxed charges are equal in energy, whatever barrier lies between them. A vertical level keeps the atoms of its first charge, and has no attraction between electron and hole. Each method's edges are its own highest filled and lowest empty levels of the same cell with nothing added. They can be tail states, and they and the film's own traps can lie on the miscoordinated atoms that a fast quench leaves. U is the level at which a charge gains an electron less that at which it loses one. It is given only at sites where every carrier is on or beside the defect, and the spin on the Ga changes in both steps with no bond between anions made or broken, so its mean needn't be the difference of the mean levels. A carrier counts as spread if under about half of it lies in a sphere of 15 atoms' volume. So small a cell can't hold a shallow, hydrogen-like state. A state with no unpaired electron is spin-restricted. Each method has its own state of each charge, which is the lowest that it found, except that one with a spread carrier has to be 0.7 eV lower to count, and one with a carrier trapped elsewhere 0.5 eV. Charges that weren't tried can be lower, as the film itself can trap further carriers. A bond is any contact within 0.45 Å of the covalent radii's sum that no third atom bridges at over 80°. Formation energies have the Fermi level at the method's own valence edge, and exchange atoms with α-Ga and ω-Ti. They leave out what the glass itself gained, where undoing the defect shows a gain. If the Ga held all the change, its formal valence would be the charge plus 4. An atom's spin or share is that in its Voronoi cell.", "charges_tried": ["0", "−1", "−2", "−3"], "site": "3 of 6", "place_angstrom": [8.45, 8.73, 8.5], "bonds_of_the_Ti_that_was_there_in_r2scan": "O at 1.78, O at 1.80, O at 1.82, O at 1.91 Å", "the_host_cells_atoms_by_number_of_bonds_in_r2scan": {"O": {"3": 5, "4": 50, "5": 7, "6": 1}, "Sr": {"6": 7, "7": 8, "8": 5, "9": 1}, "Ti": {"4": 3, "5": 11, "6": 7}}, "structure_before_relaxing_made_from_the_r2scan_host": {"lattice_angstrom": [[11.276, 0.061, 0.362], [0.058, 11.04, -0.125], [0.376, -0.13, 12.025]], "positions_angstrom": {"O1": [2.14, 9.88, 2.9], "O2": [3.63, 4.56, 11.23], "O3": [3.22, 4.97, 8.41], "O4": [2.1, 11.0, 0.43], "O5": [11.29, 9.67, 11.74], "O6": [5.73, 1.64, 10.66], "O7": [7.1, 1.14, 0.83], "O8": [6.98, 6.11, 3.68], "O9": [2.59, 9.4, 5.46], "O10": [4.28, 10.55, 9.58], "O11": [4.63, 5.08, 3.17], "O12": [5.54, 3.71, 0.81], "O13": [1.53, 6.75, 10.02], "O14": [5.35, 9.68, 12.7], "O15": [8.97, 7.04, 8.96], "O16": [0.37, 9.31, 8.55], "O17": [8.07, 4.92, 1.52], "O18": [10.39, 0.98, 8.86], "O19": [9.94, 7.05, 2.75], "O20": [-0.15, 11.78, 5.2], "O21": [0.63, 2.52, 0.6], "O22": [6.67, 8.73, 8.62], "O23": [0.37, 2.01, 3.26], "O24": [2.42, 8.28, 0.55], "O25": [10.29, 5.78, 11.93], "O26": [4.2, 2.72, 5.02], "O27": [6.93, 2.51, 6.36], "O28": [7.71, 4.92, 7.4], "O29": [10.54, 0.25, 1.98], "O30": [6.43, 3.23, 3.22], "O31": [10.13, 1.13, 11.49], "O32": [0.64, 5.27, 1.4], "O33": [10.93, 3.56, 9.68], "O34": [10.04, 6.41, 5.45], "O35": [6.11, 11.62, 7.82], "O36": [1.06, 6.45, 7.1], "O37": [7.2, 9.19, 2.48], "O38": [3.29, 2.39, 9.82], "O39": [5.06, 2.98, 8.04], "O40": [6.09, 7.84, 5.69], "O41": [0.86, 4.46, 4.18], "O42": [3.58, 0.94, 7.33], "O43": [8.44, 3.21, 11.34], "O44": [5.76, 6.49, 1.13], "O45": [10.09, 4.33, 3.09], "O46": [8.73, 1.11, 3.95], "O47": [5.36, 5.22, 5.94], "O48": [4.18, 8.35, 2.67], "O49": [6.08, 4.64, 9.6], "O50": [1.18, 0.4, 10.26], "O51": [10.3, 9.67, 4.11], "O52": [8.26, 2.51, 8.84], "O53": [4.23, 1.44, 2.59], "O54": [9.02, 9.31, 6.89], "O55": [5.28, 0.24, 5.3], "O56": [1.52, 2.73, 6.12], "O57": [1.11, 7.37, 3.73], "O58": [2.7, 3.57, 2.29], "O59": [9.91, 3.28, 6.23], "O60": [3.58, 7.83, 8.31], "O61": [3.52, 6.88, 4.87], "O62": [9.04, 9.82, 9.95], "O63": [7.53, 8.25, 11.92], "Sr64": [7.97, 4.18, 5.0], "Sr65": [3.69, 2.02, 12.33], "Sr66": [10.15, 5.21, 7.72], "Sr67": [8.67, 10.24, 0.58], "Sr68": [9.08, 2.47, 1.73], "Sr69": [6.44, 10.2, 10.55], "Sr70": [2.88, 4.71, 5.82], "Sr71": [5.87, 6.55, 7.92], "Sr72": [1.45, 1.84, 8.29], "Sr73": [8.78, 0.91, 6.92], "Sr74": [6.44, 11.49, 3.05], "Sr75": [0.22, 8.78, 1.76], "Sr76": [10.63, 7.65, 10.56], "Sr77": [1.16, 4.5, 11.0], "Sr78": [7.72, 5.71, 11.25], "Sr79": [2.66, 0.68, 4.68], "Sr80": [0.17, 8.72, 6.07], "Sr81": [8.3, 8.18, 4.55], "Sr82": [3.26, 5.99, 1.32], "Sr83": [2.47, 9.2, 10.27], "Sr84": [4.75, 9.56, 6.96], "Ti85": [6.33, 5.07, 2.27], "Ti86": [11.11, 6.03, 4.12], "Ti87": [11.38, 2.72, 5.44], "Ti88": [0.38, 0.63, 0.08], "Ti89": [5.36, 6.47, 4.74], "Ti90": [2.29, 6.6, 8.41], "Ti91": [4.55, 3.09, 3.28], "Ti92": [6.87, 2.4, 11.86], "Ti93": [0.91, 3.57, 2.28], "Ti94": [6.06, 8.39, 1.34], "Ti95": [9.81, 5.61, 1.68], "Ti96": [2.75, 8.32, 4.05], "Ti97": [10.36, 0.39, 3.93], "Ti98": [4.26, 4.02, 9.63], "Ti99": [9.67, 2.36, 10.08], "Ti100": [4.56, 1.1, 8.98], "Ti101": [6.92, 3.5, 8.09], "Ti102": [3.23, 9.59, 1.41], "Ti103": [5.26, 1.64, 6.4], "Ti104": [10.87, 10.64, 9.9], "Ga105": [8.45, 8.73, 8.5]}}, "gap_in_hse06_ev": 4.63, "gap_in_r2scan_ev": 3.29, "levels": [{"charges": "0/−1", "above_valence_edge_in_hse06_ev": 1.19, "below_conduction_edge_in_hse06_ev": 3.44, "above_valence_edge_in_r2scan_ev": 0.54, "notes_on_hse06": ["Here a carrier lies mainly on the film's atoms beyond the defect's first neighbours at charge 0, in a trap that the film has anyway or that the defect made."]}, {"charges": "−1/−2", "above_valence_edge_in_hse06_ev": 3.99, "below_conduction_edge_in_hse06_ev": 0.64, "above_valence_edge_in_r2scan_ev": 3.37, "notes_on_hse06": ["Here a carrier lies mainly on the film's atoms beyond the defect's first neighbours at charge −2, in a trap that the film has anyway or that the defect made."]}, {"charges": "−2/−3", "above_valence_edge_in_hse06_ev": 4.4, "below_conduction_edge_in_hse06_ev": 0.24, "above_valence_edge_in_r2scan_ev": 3.58, "notes_on_hse06": ["Here a carrier lies mainly on the film's atoms beyond the defect's first neighbours at charge −2 and −3, in a trap that the film has anyway or that the defect made."]}], "states_in_hse06": [{"charge": "0", "unpaired_electrons": 1, "carriers": "some trapped elsewhere in the film", "lowest_of_the_charges_tried_at_fermi_levels": "below 1.19 eV", "formation_energy_in_r2scan_ev": 5.86, "bonds_of_the_added_Ga": "O at 1.81, O at 1.83, O at 1.87, O at 1.97 Å", "atoms_with_most_spin": [{"atom": "O35", "spin": 0.82, "from_the_added_atom_angstrom": 3.5, "bonds": "Ti at 2.03, Ti at 2.52, Sr at 2.80, Sr at 2.83, Sr at 2.86 Å"}, {"atom": "O22", "spin": 0.11, "from_the_added_atom_angstrom": 1.8, "bonds": "Ga at 1.83, Sr at 2.34, Sr at 2.40, Sr at 2.55 Å"}], "unpaired_electrons_tried_in_either_method": [1], "starts": {"HSE06": 3, "r²SCAN": 9}, "largest_force_ev_per_angstrom": 0.02, "relaxed_positions_of_atoms_that_moved_over_0.15_angstrom": {"O3": [3.08, 4.83, 8.45], "O15": [8.82, 7.01, 9.01], "O22": [6.61, 8.92, 8.52], "O35": [6.32, 11.54, 8.1], "O39": [5.14, 2.83, 8.14], "O47": [5.25, 5.26, 6.07], "Sr64": [8.04, 4.04, 4.96], "Sr71": [6.1, 6.66, 7.93], "Ti103": [5.14, 1.75, 6.35]}}, {"charge": "−1", "unpaired_electrons": 0, "lowest_of_the_charges_tried_at_fermi_levels": "above 1.19 eV and below 3.99 eV", "formation_energy_in_r2scan_ev": 6.4, "correction_included_in_hse06_ev": 0.15, "bonds_of_the_added_Ga": "O at 1.82, O at 1.82, O at 1.86, O at 2.00 Å", "unpaired_electrons_tried_in_either_method": [0], "starts": {"HSE06": 1, "r²SCAN": 7}, "largest_force_ev_per_angstrom": 0.031}, {"charge": "−2", "unpaired_electrons": 1, "carriers": "some trapped elsewhere in the film", "lowest_of_the_charges_tried_at_fermi_levels": "above 3.99 eV and below 4.40 eV", "formation_energy_in_r2scan_ev": 9.77, "correction_included_in_hse06_ev": 0.46, "bonds_of_the_added_Ga": "O at 1.82, O at 1.82, O at 1.87, O at 1.98 Å", "atoms_with_most_spin": [{"atom": "Ti88", "spin": 0.86, "from_the_added_atom_angstrom": 6.0, "bonds": "O at 1.89, O at 1.99, O at 2.10, O at 2.14, O at 2.16, O at 2.21 Å"}], "other_minima": [{"uncorrected_energy_over_this_in_hse06_ev": 0.14, "unpaired_electrons": 1}], "unpaired_electrons_tried_in_either_method": [1], "starts": {"HSE06": 2, "r²SCAN": 12}, "largest_force_ev_per_angstrom": 0.039, "relaxed_positions_of_atoms_that_moved_over_0.15_angstrom": {"O4": [2.28, 10.94, 0.4]}}, {"charge": "−3", "unpaired_electrons": 2, "carriers": "some trapped elsewhere in the film", "lowest_of_the_charges_tried_at_fermi_levels": "above 4.40 eV", "formation_energy_in_r2scan_ev": 13.34, "correction_included_in_hse06_ev": 1.02, "bonds_of_the_added_Ga": "O at 1.82, O at 1.82, O at 1.87, O at 1.98 Å", "atoms_with_most_spin": [{"atom": "Ti88", "spin": 0.86, "from_the_added_atom_angstrom": 6.0, "bonds": "O at 1.90, O at 1.99, O at 2.09, O at 2.13, O at 2.16, O at 2.21 Å"}, {"atom": "Ti86", "spin": 0.77, "from_the_added_atom_angstrom": 5.8, "bonds": "O at 1.80, O at 2.00, O at 2.05, O at 2.19, O at 2.19, O at 2.40 Å"}], "other_minima": [{"uncorrected_energy_over_this_in_hse06_ev": 0.78, "unpaired_electrons": 0}], "unpaired_electrons_tried_in_either_method": [0, 2], "starts": {"HSE06": 2, "r²SCAN": 21}, "largest_force_ev_per_angstrom": 0.028, "relaxed_positions_of_atoms_that_moved_over_0.15_angstrom": {"O4": [2.28, 10.95, 0.38], "O19": [9.86, 7.19, 2.63]}}]}